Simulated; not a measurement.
{"formula": "Y8GeSe3S4", "space_group": "R-3m", "property": "plasma frequency and Fermi velocity", "method": {"name": "r²SCAN", "program": "The DFT code and BoltzTraP2 26.3.1", "known_error": "In our tests on 28 metals, its plasma frequencies missed the measured ones by 13% in the median and were mostly too high, most of all in the magnets Fe and FeSn, at 1.7 and 2.6 times the measured."}, "notes": ["BoltzTraP2 interpolated the bands from 1156 irreducible k-points. The sums over the Fermi surface are at 300 K, without spin–orbit coupling. The plasma frequency is Drude's, unscreened. All electrons are taken to have one mean free path λ, which isn't calculated. Correlations that make electrons heavier are left out."], "values": {"plasma_frequency_eV": 3.64, "rms_fermi_velocity_1e5_m_per_s": 5.61, "resistivity_times_mean_free_path_1e-16_ohm_m2": 22.6, "lowest_plasma_frequency_eV": 3.32, "highest_plasma_frequency_eV": 3.78, "resistivity_times_mean_free_path_along_best_axis_1e-16_ohm_m2": 20.9, "resistivity_times_mean_free_path_along_worst_axis_1e-16_ohm_m2": 27.1}, "structure": {"cell": {"a": 8.01, "c": 19.645}, "sites": [["Y", "6c", 0, 0, 0.2425], ["Y", "18h", 0.1613, 0.8387, 0.0868], ["Ge", "3a", 0, 0, 0], ["Se", "9e", 0.5, 0, 0], ["S", "3b", 0, 0, 0.5], ["S", "9d", 0.5, 0, 0.5]], "relaxed_in": "r²SCAN", "starting_structure": "a calculated one from the Alexandria database"}, "ground_state": {"method": "r²SCAN", "program": "dft", "energy_above_hull_meV_per_atom": 9, "magnetic_order": "none"}, "notes_on_the_results": {"notes": ["The plasma frequency is 3.78 eV in the ab plane and 3.32 along c, with a root mean square of 3.64. On their own k-mesh, these sums have 0.37 states per eV and atom at the Fermi level.", "The resistivity times λ is 20.9 × 10⁻¹⁶ Ω m² in the ab plane and 27.1 along c, with a harmonic mean of 22.6."]}, "run_times": {"this_property": ["r²SCAN single point with band energies, 9 runs (16 atoms, 5×5×5 k-mesh): from 9 s (bands at 32 k-points) to 78 s (bands at 1,156 k-points) on 16 vCPUs (AMD EPYC), summing to 4.6 min.", "BoltzTraP2, band interpolation and Boltzmann transport, 5 runs (16 atoms): from 3 s (6 bands, 32 irreducible k-points) to 11 s (7 bands, 1,156 irreducible k-points) on 4 vCPUs (AMD EPYC), summing to 27 s.", "Together these used 75 vCPU-minutes."]}}